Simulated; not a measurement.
{"formula": "KCm2F8", "space_group": "C2/m", "property": "band gap", "method": {"name": "HSE06, without phonons or spin–orbit coupling", "program": "The DFT code, with its own PAW data", "known_error": "We have no test on such magnets, and in our tests on four magnetic dioxides of actinides HSE06 missed the measured gap by 0.3 eV on average."}, "notes": ["HSE06 with spin–orbit coupling isn't set up here for magnets.", "The remaining notes are on the crystal's structure and ground state.", "Nearly all the compounds of Cm from which the hull is built are copies of like elements' compounds, so a missing competing phase is likelier than usual.", "A partly filled 5f shell has several states in r²SCAN, and a calculation can end in one that is up to 0.1 eV per atom above the lowest, with another gap and another ranking of the magnetic orders.", "The ground state's moments on curium are the spins alone, without the orbital moments that spin–orbit coupling brings. The real moments on curium, and their order, may be quite different, or they may vanish.", "r²SCAN can choose the wrong magnetic order in a metal."], "caution": "The crystal's structure or ground state is in some doubt; see the notes after the results.", "structure": {"cell": {"a": 7.077, "b": 10.727, "c": 4.377, "beta": 99.32}, "sites": [["K", "2a", 0, 0, 0], ["Cm", "4h", 0, 0.3231, 0.5], ["F", "4g", 0, 0.2627, 0], ["F", "4i", 0.3915, 0, 0.2311], ["F", "8j", 0.1907, 0.1444, 0.5719]], "relaxed_in": "r²SCAN", "starting_structure": "a guess, made by putting other elements into another crystal's structure, with its cell estimated from like compounds, by learned potentials and a fit to DFT's volumes"}, "values": {"band_gap_eV": 0.13, "gap_type": null, "least_direct_gap_eV": null, "band_gap_with_spin_orbit_eV": null}, "ground_state": {"method": "r²SCAN", "program": "dft", "energy_above_hull_meV_per_atom": 0, "band_gap_eV": 0.0, "band_gap_with_spin_orbit_eV": 0.0, "magnetic_order": "ferromagnetic", "kind_of_order_is_decided_in_this_method": false}, "notes_on_the_results": {"notes": ["By itself the majority spin has a gap of 0.13 eV, and the minority spin one of 7.87.", "The band edges were sought over the whole zone, but the least direct gap wasn't.", "HSE06's state is the lowest that the DFT code found in a search among other orbitals, spin states and valences, in the ground state's cell and magnetic order.", "It lies 0.5 meV per atom below the state that HSE06 reaches without a search, which has no gap.", "So the result hangs on a very small difference in energy.", "Its electrons have less symmetry than the structure, which wasn't relaxed in that state.", "A distortion would probably widen the gap.", "The search can miss a lower state, and doesn't try orders of the charges or orbitals that need a larger cell.", "The gap is from a k-mesh of 96 points, and is 3% narrower on one of 288.", "The remaining notes are on the crystal's structure and ground state.", "The magnetic order is undecided, since the lowest states are too close to rank with confidence.", "The ground state's Fermi level lies about 0.2 eV below a gap of about 3.8 eV, with 1 hole between them for every 11 atoms. r²SCAN puts the filled 5f levels of curium too high and the empty ones too low, which can close a gap, and then makes its magnetic order unreliable. Such salts are usually insulators, so the real crystal may well have a gap."]}, "run_times": {"this_property": ["HSE06 single point (11 atoms, 96 k-points, spin-polarised): 2.8 min on 16 vCPUs (Intel Xeon).", "HSE06 search for a lower state of the electrons (11 atoms, 96 k-points, spin-polarised): 22 min on 16 vCPUs (Intel Xeon).", "HSE06 single point with a search for the band edges (11 atoms, 96 k-points, spin-polarised): 1.9 min on 16 vCPUs (Intel Xeon).", "HSE06 single point with a search for the band edges, on a denser k-mesh (11 atoms, 288 k-points, spin-polarised): 6.5 min on 16 vCPUs (Intel Xeon).", "Together these used 9.0 vCPU-hours."]}}